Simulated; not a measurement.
{"formula": "Ba8BiAs3I4", "space_group": "R-3m", "property": "relaxed structure and formation energy", "method": {"name": "r²SCAN+rVV10", "program": "dft"}, "notes": ["A learned potential took the relaxation's first steps, and DFT finished it. No distortion of lower symmetry was looked for, except any that an order of spins or orbitals brings, so the crystal may be unstable against one.", "The values with spin–orbit coupling rest on a further run, with no atom moved. All the others leave it out.", "The hull is built from a list of measured and predicted phases of these elements, in the same method. Most of those were relaxed by a learned potential and then loosely by DFT, which in a few left the potential's cell as it was.", "Without spin–orbit coupling, which lowers free atoms of Tl, Pb, Bi and Po, the cohesive energy is too high.", "A label such as Ba1 counts that element's sites, in the structure's order.", "The formation energy is relative to bcc Ba, rhombohedral Bi, grey As and solid I₂.", "Our list of phases has no other structure of this formula, so none was compared.", "Its two gaps alone don't show whether spin–orbit coupling has inverted the bands.", "Without spin–orbit coupling, the gap in r²SCAN+rVV10 of a compound of Pb, Bi or Po can be far wider than the real one, as it is in PbTe and Bi₂Te₃.", "With spin–orbit coupling a gap in r²SCAN+rVV10 is usually too narrow, unless the bands are inverted, so it needn't be nearer the real one than the gap without."], "caution": "Some of these results are doubtful; see the notes after them.", "values": {"formation_energy_eV_per_atom": -1.703, "energy_above_hull_meV_per_atom": 9, "cohesive_energy_eV_per_atom": 3.91, "band_gap_eV": 1.18, "density_g_per_cm3": 4.98, "volume_Å3_per_atom": 42.51, "magnetic_order": "none", "formation_energy_with_spin_orbit_eV_per_atom": -1.695, "band_gap_with_spin_orbit_eV": 0.85, "dimensions_of_bonding": 3, "is_polar": false, "nearest_neighbours_Å": {"Ba–As": 3.27, "Ba–Bi": 3.39, "Ba–I": 3.62}, "neighbours": {"Ba1": "3 As at 3.29 Å and 3 I at 3.72 Å [BaAs₃I₃ octahedron, angles 82 to 96°]", "Ba2": "2 As at 3.27 Å, 1 Bi at 3.39 Å and 3 I (1 at 3.62 and 2 at 3.73 Å)", "Bi": "6 Ba at 3.39 Å [octahedron, angles 84 to 96°]", "As": "6 Ba (4 at 3.27 and 2 at 3.29 Å)", "I1": "6 Ba at 3.62 Å", "I2": "6 Ba (2 at 3.72 and 4 at 3.73 Å)"}, "lowest_mixture_of_other_formulas": [{"formula": "Ba2AsI", "space_group": "R-3m", "share_of_atoms": 0.75, "formation_energy_eV_per_atom": -1.756, "structure_is_by_analogy": true}, {"formula": "Ba2BiI", "space_group": "R-3m", "share_of_atoms": 0.25, "formation_energy_eV_per_atom": -1.581, "structure_is_from": "OQMD"}], "energy_above_that_mixture_meV_per_atom": 9}, "structure": {"cell": {"a": 9.77, "c": 24.684}, "sites": [["Ba", "6c", 0, 0, 0.2647], ["Ba", "18h", 0.161, 0.839, 0.5966], ["Bi", "3a", 0, 0, 0], ["As", "9e", 0.5, 0, 0], ["I", "3b", 0, 0, 0.5], ["I", "9d", 0.5, 0, 0.5]], "relaxed_in": "r²SCAN+rVV10", "before_relaxation": {"source": "a calculated one from the Alexandria database", "space_group": "R-3m", "cell": {"a": 9.858, "c": 25.302}, "sites": [["Ba", "6c", 0, 0, 0.2655], ["Ba", "18h", 0.1604, 0.8396, 0.5971], ["Bi", "3a", 0, 0, 0], ["As", "9e", 0.5, 0, 0], ["I", "3b", 0, 0, 0.5], ["I", "9d", 0.5, 0, 0.5]]}}, "notes_on_the_results": {"notes": ["Through its 3 As and 3 I, Ba1 shares edges with 12 Ba, and corners with 6 Ba (Ba–As/I–Ba 180°). Through its 2 As and 3 I, Ba2 shares edges with 8 Ba, and corners with 9 Ba (Ba–As/I–Ba 85 to 180°). That count leaves out Bi.", "No moments survive from a start with parallel spins.", "Whether the band gap is direct is left open, since the calculated cell is nearly 4 copies of a smaller one, whose bands it folds together."], "on_the_method": {"known_error": "On compounds with a large volume per atom in our tests, it missed measured formation enthalpies by 0.06 eV per atom and volumes by 1.7% on average. Its competing phases and elements may have used any of our builds. Put on one zero, their energies agreed within 0.13 meV per atom in nine of ten, but about one magnetic run in fifty ended in another state."}}, "run_times": {"relaxation_and_ground_state": ["The learned potential PET-MAD, first guess at the structure, which DFT may not use (16 atoms): 11 s on 4 vCPUs (Intel Xeon).", "r²SCAN+rVV10 single point, 2 runs (16 atoms): 11 s (2×2×2 k-mesh) and 57 s (16 k-points, spin-polarised) on 4 vCPUs (Intel Xeon).", "r²SCAN+rVV10 relaxation, 2 runs (16 atoms): 11 s (4×4×4 k-mesh, 2 steps) and 18 s (16 k-points, 6 steps) on 16 vCPUs (Intel Xeon).", "r²SCAN+rVV10 single point with band energies (16 atoms, 16 k-points, bands at 26 k-points): 14 s on 16 vCPUs (Intel Xeon).", "r²SCAN+rVV10 single point with band energies (16 atoms, 16 k-points, bands at 3 k-points): 15 s on 4 vCPUs (Intel Xeon).", "r²SCAN+rVV10+SOC single point with band energies, 2 runs (16 atoms, 2×2×2 k-mesh): 22 s (bands at 8 k-points) and 23 s (with a search for the band edges over many further k-points) on 16 vCPUs (Intel Xeon).", "Together these used 30 vCPU-minutes."]}}